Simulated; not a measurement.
{"formula": "Ag3Ga5", "space_group": "Pmm2", "property": "orbital make-up of the electronic states", "method": {"name": "r²SCAN, with Löwdin's projections of the states", "program": "our DFT code", "known_error": "In our tests on 61 crystals, our DFT code and VASP agreed within 0.05 eV on a centre and 1 point on a share nine times in ten, but another choice of orbitals often changes a share by 10 to 60% of itself, and typically moves a centre by 0.1 eV, or by 0.3 for an early metal's d and 0.7 for a metal's p."}, "notes": ["Our DFT code projects the states on free atoms' orbitals, made orthogonal by Löwdin's method, and our own script averages over energy, so counts and shares are approximate.", "A shell's centre is the mean energy of the middle 80% of its filled states, over all its element's atoms, and its marks are the means around their 10% and 90% points. Its count includes its share of the bonds, so a formally empty shell has one too.", "Energies are from the Fermi level, and states are counted down to −12 eV, or −17 for Ga 4s and Ga 4p. A shell may have gaps between its marks, so its centre is a mean and needn't be a level. Weight in a distant band can pull a mark far out, and the centre too.", "Densities of states are of both spins, and are converged to about 5%, except beside narrow peaks and in dips. Those at the Fermi level are averaged over about 0.1 eV, so beside a steep edge they take in its tail.", "The rest of the states lies in shells that aren't named, such as most elements' outer s, or in no orbital, as between the atoms. Most metals' empty p shells aren't projected on, so their neighbours' counts and shares take in part of that weight."], "structure": {"cell": {"a": 2.912, "b": 5.754, "c": 8.262}, "sites": [["Ag", "1a", 0, 0, 0], ["Ag", "2h", 0.5, 0.2482, 0.2558], ["Ga", "1a", 0, 0, 0.5064], ["Ga", "1b", 0, 0.5, 0.0161], ["Ga", "1b", 0, 0.5, 0.5018], ["Ga", "2h", 0.5, 0.255, 0.7589]], "relaxed_in": "r²SCAN", "starting_structure": "a calculated one from the Alexandria database"}, "values": {"filled_shells": {"Ag 4d": {"electrons_per_atom": 9.8, "centre_eV": -5.26, "lower_mark_eV": -6.5, "upper_mark_eV": -4.0}, "Ga 4s": {"electrons_per_atom": 1.3, "centre_eV": -5.58, "lower_mark_eV": -10.0, "upper_mark_eV": -1.0}, "Ga 4p": {"electrons_per_atom": 2.0, "centre_eV": -4.26, "lower_mark_eV": -8.9, "upper_mark_eV": -0.7}}, "states_at_the_fermi_level_per_eV_per_atom": 0.31, "mean_states_per_eV_per_atom_in_ranges_from_the_fermi_level": {"−1.5 to 0 eV": 0.32, "−0.3 to 0 eV": 0.3, "0 to 0.3 eV": 0.34, "0 to 1.5 eV": 0.33}, "shares_at_the_fermi_level_percent": {"Ga 4p": 55, "Ga 4s": 23, "Ag 4d": 6, "the rest": 16}, "states_at_the_fermi_level_per_eV_per_atom_of_its_element": {"Ag 4d": 0.052, "Ga 4s": 0.12, "Ga 4p": 0.27}}, "ground_state": {"method": "r²SCAN", "program": "our DFT code", "energy_above_hull_meV_per_atom": 97, "magnetic_order": "none"}, "notes_on_the_results": {"notes": ["Within 1.5 eV of the Fermi level the density of states, per eV and atom and averaged over about 0.1 eV, is highest (0.38) at −0.40 eV. Within 1.5 eV of the Fermi level it is lowest (0.28) at −1.45 eV."]}, "run_times": {"this_property": ["Our DFT code, r²SCAN single point with density of states (8 atoms, 360 k-points, 2,112-point k-mesh for the density of states): 33 s on 16 vCPUs (AMD EPYC)."]}}